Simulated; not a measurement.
{"formula": "Nb2IrB2", "space_group": "Immm", "property": "plasma frequency and Fermi velocity", "method": {"name": "r²SCAN", "program": "The DFT code and BoltzTraP2 26.3.1", "known_error": "In our tests on 28 metals, its plasma frequencies missed the measured ones by 13% in the median and were mostly too high, most of all in the magnets Fe and FeSn, at 1.7 and 2.6 times the measured."}, "notes": ["BoltzTraP2 interpolated the bands from 1376 irreducible k-points. The sums over the Fermi surface are at 300 K, without spin–orbit coupling. The plasma frequency is Drude's, unscreened. All electrons are taken to have one mean free path λ, which isn't calculated. Correlations that make electrons heavier are left out."], "values": {"plasma_frequency_eV": 4.39, "rms_fermi_velocity_1e5_m_per_s": 4.16, "resistivity_times_mean_free_path_1e-16_ohm_m2": 11.6, "lowest_plasma_frequency_eV": 3.75, "highest_plasma_frequency_eV": 5.41, "resistivity_times_mean_free_path_along_best_axis_1e-16_ohm_m2": 7.66, "resistivity_times_mean_free_path_along_worst_axis_1e-16_ohm_m2": 16.4}, "structure": {"cell": {"a": 3.33, "b": 4.788, "c": 7.553}, "sites": [["Nb", "4i", 0, 0, 0.2958], ["Ir", "2b", 0, 0.5, 0.5], ["B", "4g", 0, 0.3098, 0]], "relaxed_in": "r²SCAN", "starting_structure": "a calculated one from the Alexandria database"}, "ground_state": {"method": "r²SCAN", "program": "dft", "energy_above_hull_meV_per_atom": 46, "magnetic_order": "none"}, "notes_on_the_results": {"notes": ["The plasma frequency is 5.41 eV along a, 3.79 along b and 3.75 along c, with a root mean square of 4.39. On their own k-mesh, these sums have 0.51 states per eV and atom at the Fermi level.", "The resistivity times λ is 7.66 × 10⁻¹⁶ Ω m² along a, 15.1 along c and 16.4 along b, with a harmonic mean of 11.6."]}, "run_times": {"this_property": ["r²SCAN single point with band energies, 4 runs (5 atoms, 768 k-points): from 9 s (bands at 202 k-points) to 13 s (bands at 320 k-points) on 4 vCPUs, summing to 44 s.", "r²SCAN single point with band energies (5 atoms, 768 k-points, bands at 1,376 k-points): 8 s on 16 vCPUs (Intel Xeon).", "BoltzTraP2, band interpolation and Boltzmann transport, 3 runs (5 atoms, 4 bands): from 8 s (202 irreducible k-points) to 17 s (1,376 irreducible k-points) on 4 vCPUs (AMD EPYC), summing to 34 s.", "Together these used 7.3 vCPU-minutes."]}}